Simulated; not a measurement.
{"material": "Ti₃Pt₅ on GaAs(001)", "family": "metallic compounds on III–V and II–VI semiconductors", "design": {"semiconductor": "GaAs", "face": "(001)", "contact": "Ti3Pt5"}, "name": "Ti₃Pt₅ on GaAs(001)", "semiconductor": "GaAs", "semiconductor_face": "(001)", "contact": "Ti3Pt5", "contact_structure": "relaxed from COD 1522192", "contact_space_group": "Ibam", "spin": "none, so any magnetic order is left out", "terminating_element": null, "segregated_element": null, "method": "Periodic cells of alternating semiconductor and contact, each with two interfaces and its own orientation of the contact, which takes the strain. The learned potential PET-MAD chose each cell's endings and arrangement. Our DFT code then relaxed all but the semiconductor's middle in r²SCAN (PAW, 480 eV). A barrier joins r²SCAN's Fermi level to the bulk's HSE06 band edges through the electrostatic potential in that middle, with spin–orbit coupling in the valence edge. It and the interface energy are means of the cell's two interfaces. The interface energy is against the bulk semiconductor and the strained contact, whose strain energy is the learned potential's, at the chemical potentials given, and against the pure element for any added atoms. A relaxation has settled once its forces are under 0.12 eV/Å and the next step promises under 0.03 eV, or once they are under 0.35 eV/Å and two steps have gained under 0.03 eV.", "check_against_measurements": {"summary": "This method failed its comparison with measurements on such contacts. Against 47 published barriers of cleanly laid contacts on III–V crystals, nearly all pure metals and two on an antimony-covered face, it was 0.30 eV off (root mean square), and 0.19 eV too low on average. The difference between two contacts on one crystal was 0.22 eV off, which is worse than the 0.17 eV of predicting none, though the difference between two semiconductors under one metal did beat that. These compounds, the ordered alloys and interface energies are unchecked. So these values are this method's, and aren't known to be a real contact's.", "properties": {}}, "notes": ["with one cell, the barrier is that of the arrangement found, and another search could give a different one", "arsenic's chemical potential is against its layers as r²SCAN relaxed them, which lie much further apart than in grey arsenic", "every interface is clean and at 0 K; the search lets the outer 3 to 4 Å of each crystal mix, which for a reactive metal can take up most or all of the contact, as that may be only 11 Å thick", "the search is short and can miss the lowest arrangement, and the barriers have no image lowering or band bending", "the k-mesh is shifted to leave out the zone's centre, so states at a band's very edge aren't sampled; a negative barrier means that the Fermi level lies in the band, and its size is rough", "VASP supplied the band edges' small steps from the k-mesh to the true extrema, and the spin–orbit shift"], "caution": "Some of these results are doubtful; see the notes after them.", "electron_barrier_eV": 0.06, "hole_barrier_eV": 1.17, "hse06_band_gap_eV": 1.23, "interface_energy_J_per_m2": 0.89, "values_are": "means over the cells", "cells_without_a_result": 0, "barrier_standard_error_eV": 0.14, "barrier_standard_error_is": "from the 0.14 eV by which such a contact's cells usually scatter", "chemical_potentials_against_the_elements_eV": {"Ga": -0.45, "As": -0.45, "Ti": -1.37, "Pt": -0.82}, "cells": [{"contact_face": "(001)", "contact_strains_percent": [4.0, 3.2], "area_angstrom2": 64.3, "formula": "As36Ga32Pt34Ti22", "electron_barrier_eV": 0.06, "hole_barrier_eV": 1.17, "interface_energy_J_per_m2": 0.89, "k_mesh": [6, 2, 1], "largest_force_eV_per_angstrom": 0.11, "relaxation_settled": true, "thickest_mixed_layer_angstrom": 0.0, "contact_atoms": 56, "contact_atoms_over_3.6_angstrom_from_the_semiconductors": 38, "structure_from_the_learned_potential": {"lattice_angstrom": [[4.01, 4.01, 0.0], [-8.019, 8.019, 0.0], [-4.022, 0.008, 38.002]], "species": ["Ti", "Pt", "Pt", "Ti", "Pt", "Pt", "Pt", "Pt", "Ti", "Ti", "Ti", "Ti", "Pt", "Pt", "Pt", "Pt", "As", "As", "As", "As", "Ga", "Ga", "Ga", "Ga", "As", "As", "As", "As", "Ga", "Ga", "Ga", "Ga", "As", "As", "As", "As", "Ga", "Ga", "Ga", "Ga", "As", "As", "As", "As", "Ga", "Ga", "Ga", "Ga", "As", "As", "As", "As", "Ga", "Ga", "Ga", "Ga", "As", "As", "As", "As", "Ga", "Ga", "Ga", "Ga", "As", "As", "As", "As", "Ga", "Ga", "Ga", "Ga", "As", "As", "As", "As", "Ga", "Ga", "Ga", "Ga", "As", "As", "As", "As", "Pt", "Pt", "Pt", "Pt", "Ti", "Ti", "Ti", "Ti", "Pt", "Pt", "Pt", "Pt", "Ti", "Pt", "Pt", "Ti", "Ti", "Pt", "Pt", "Ti", "Pt", "Pt", "Ti", "Ti", "Ti", "Pt", "Pt", "Pt", "Pt", "Ti", "Pt", "Pt", "Ti", "Pt", "Pt", "Ti", "Pt", "Pt", "Ti", "Ti"], "cartesian_positions_angstrom": [[-1.992, 8.009, -15.129], [-5.996, 8.056, -15.063], [-1.999, 3.95, -15.062], [0.01, 1.995, -15.007], [-3.936, 9.98, -15.011], [-0.049, 6.037, -15.009], [-4.0, 6.002, -15.01], [2.018, 3.997, -14.96], [-5.81, 9.968, -13.195], [1.822, 6.05, -13.191], [-5.915, 6.32, -13.189], [-2.081, 5.691, -13.19], [0.071, 0.094, -13.053], [-0.042, 3.899, -13.053], [-0.473, 8.006, -12.948], [-3.506, 8.015, -12.947], [0.0, 1.997, -11.503], [-3.956, 10.038, -11.428], [-0.049, 5.987, -11.427], [-4.005, 6.01, -11.382], [-6.011, 10.022, -9.959], [2.003, 6.009, -9.958], [-6.009, 6.031, -9.877], [-2.006, 5.993, -9.877], [2.005, 4.005, -8.556], [-2.002, 8.016, -8.521], [-1.999, 3.978, -8.516], [-6.018, 8.044, -8.516], [4.002, 4.014, -7.091], [0.009, 4.001, -7.091], [-4.008, 4.0, -7.08], [-4.009, 8.027, -7.081], [0.0, 2.002, -5.685], [0.0, 6.005, -5.686], [-4.009, 6.013, -5.689], [-4.009, 10.029, -5.685], [-6.015, 6.015, -4.253], [2.005, 2.005, -4.253], [2.005, 6.015, -4.253], [-2.005, 6.015, -4.253], [-6.015, 8.019, -2.835], [2.005, 4.01, -2.835], [-2.005, 4.01, -2.835], [-2.005, 8.019, -2.835], [-4.01, 4.01, -1.418], [-4.01, 8.019, -1.418], [4.01, 4.01, -1.418], [0.0, 4.01, -1.418], [-4.01, 6.015, 0.0], [-4.01, 10.024, 0.0], [0.0, 2.005, 0.0], [0.0, 6.015, 0.0], [2.005, 6.015, 1.418], [-2.005, 6.015, 1.418], [-6.015, 6.015, 1.418], [2.005, 2.005, 1.418], [-2.005, 4.01, 2.835], [-2.005, 8.019, 2.835], [-6.015, 8.019, 2.835], [2.005, 4.01, 2.835], [4.01, 4.01, 4.253], [0.0, 4.01, 4.253], [0.0, 8.019, 4.253], [-4.01, 8.019, 4.253], [-0.008, 2.004, 5.684], [-0.001, 6.014, 5.684], [-4.004, 6.014, 5.685], [-4.011, 10.024, 5.688], [1.995, 2.008, 7.081], [-6.007, 6.018, 7.081], [-2.013, 2.017, 7.09], [-2.0, 6.009, 7.091], [-1.976, 8.017, 8.516], [1.975, 4.016, 8.514], [-6.015, 8.021, 8.522], [-2.006, 4.011, 8.556], [-3.99, 8.024, 9.877], [3.988, 4.004, 9.875], [-0.002, 4.005, 9.956], [-4.009, 4.012, 9.958], [-4.011, 10.024, 11.386], [-3.99, 6.067, 11.43], [-0.024, 1.951, 11.429], [-0.005, 6.011, 11.508], [-6.021, 9.535, 12.945], [-6.013, 6.497, 12.945], [-1.912, 6.068, 13.05], [1.901, 5.957, 13.052], [-3.699, 8.105, 13.192], [3.697, 3.924, 13.195], [0.048, 3.813, 13.196], [-4.055, 4.202, 13.196], [-2.005, 4.007, 14.96], [-4.011, 10.019, 15.01], [0.033, 1.937, 15.015], [-4.039, 6.077, 15.015], [-0.003, 6.011, 15.004], [-1.952, 8.025, 15.061], [1.954, 3.998, 15.063], [-6.014, 8.016, 15.129], [-1.689, 2.027, 17.002], [0.041, 7.674, 17.003], [-7.739, 8.004, 17.042], [-2.005, 9.718, 17.06], [-4.293, 8.03, 17.041], [-0.044, 4.344, 17.005], [2.006, 2.31, 17.062], [-2.322, 5.994, 17.005], [-6.016, 8.015, 18.999], [-2.01, 4.006, 19.0], [0.012, 1.996, 19.002], [-4.013, 10.022, 19.002], [-1.955, 7.965, 19.003], [-0.001, 6.012, 19.002], [-4.022, 6.022, 19.004], [1.957, 4.061, 19.004], [-3.706, 8.021, 20.943], [-6.004, 9.735, 20.962], [-1.669, 5.97, 20.999], [-0.02, 3.693, 21.001], [1.667, 6.055, 21.0], [-6.03, 6.292, 20.964], [-3.989, 4.327, 21.003], [3.705, 4.008, 20.944]]}, "structure_relaxed_in_r2scan": {"lattice_angstrom": [[4.01, 4.01, 0.0], [-8.019, 8.019, 0.0], [-4.022, 0.005, 37.94]], "species": ["Ti", "Pt", "Pt", "Ti", "Pt", "Pt", "Pt", "Pt", "Ti", "Ti", "Ti", "Ti", "Pt", "Pt", "Pt", "Pt", "As", "As", "As", "As", "Ga", "Ga", "Ga", "Ga", "As", "As", "As", "As", "Ga", "Ga", "Ga", "Ga", "As", "As", "As", "As", "Ga", "Ga", "Ga", "Ga", "As", "As", "As", "As", "Ga", "Ga", "Ga", "Ga", "As", "As", "As", "As", "Ga", "Ga", "Ga", "Ga", "As", "As", "As", "As", "Ga", "Ga", "Ga", "Ga", "As", "As", "As", "As", "Ga", "Ga", "Ga", "Ga", "As", "As", "As", "As", "Ga", "Ga", "Ga", "Ga", "As", "As", "As", "As", "Pt", "Pt", "Pt", "Pt", "Ti", "Ti", "Ti", "Ti", "Pt", "Pt", "Pt", "Pt", "Ti", "Pt", "Pt", "Ti", "Ti", "Pt", "Pt", "Ti", "Pt", "Pt", "Ti", "Ti", "Ti", "Pt", "Pt", "Pt", "Pt", "Ti", "Pt", "Pt", "Ti", "Pt", "Pt", "Ti", "Pt", "Pt", "Ti", "Ti"], "cartesian_positions_angstrom": [[-1.996, 8.013, -15.092], [-6.071, 8.033, -15.065], [-1.932, 3.982, -15.065], [0.006, 1.999, -14.959], [-3.968, 9.894, -15.037], [-0.027, 6.131, -15.035], [-4.002, 6.009, -15.006], [2.014, 4.003, -14.965], [-5.789, 9.91, -13.196], [1.792, 6.116, -13.195], [-5.953, 6.291, -13.172], [-2.054, 5.726, -13.173], [0.017, 0.102, -13.005], [0.006, 3.897, -13.005], [-0.48, 8.005, -12.894], [-3.51, 8.022, -12.895], [0.004, 2.0, -11.47], [-3.957, 10.048, -11.383], [-0.044, 5.978, -11.382], [-4.005, 6.01, -11.37], [-6.015, 10.021, -9.962], [2.012, 6.012, -9.961], [-6.001, 6.027, -9.88], [-2.01, 5.996, -9.879], [2.007, 4.007, -8.545], [-2.003, 8.017, -8.503], [-1.998, 3.983, -8.505], [-6.018, 8.041, -8.506], [4.0, 4.012, -7.102], [0.013, 4.004, -7.102], [-4.003, 4.0, -7.088], [-4.013, 8.025, -7.089], [0.0, 2.004, -5.675], [0.001, 6.007, -5.672], [-4.009, 6.013, -5.675], [-4.01, 10.03, -5.672], [-6.015, 6.015, -4.253], [2.005, 2.005, -4.253], [2.005, 6.015, -4.253], [-2.005, 6.015, -4.253], [-6.015, 8.019, -2.835], [2.005, 4.01, -2.835], [-2.005, 4.01, -2.835], [-2.005, 8.019, -2.835], [-4.01, 4.01, -1.418], [-4.01, 8.019, -1.418], [4.01, 4.01, -1.418], [0.0, 4.01, -1.418], [-4.01, 6.015, 0.0], [-4.01, 10.024, 0.0], [0.0, 2.005, 0.0], [0.0, 6.015, 0.0], [2.005, 6.015, 1.418], [-2.005, 6.015, 1.418], [-6.015, 6.015, 1.418], [2.005, 2.005, 1.418], [-2.005, 4.01, 2.835], [-2.005, 8.019, 2.835], [-6.015, 8.019, 2.835], [2.005, 4.01, 2.835], [4.01, 4.01, 4.253], [0.0, 4.01, 4.253], [0.0, 8.019, 4.253], [-4.01, 8.019, 4.253], [-0.008, 2.005, 5.674], [-0.001, 6.015, 5.677], [-4.004, 6.014, 5.674], [-4.011, 10.024, 5.677], [1.996, 2.01, 7.092], [-6.008, 6.011, 7.093], [-2.01, 2.017, 7.106], [-2.003, 6.004, 7.106], [-1.984, 8.015, 8.512], [1.978, 4.015, 8.512], [-6.017, 8.02, 8.51], [-2.008, 4.011, 8.551], [-3.997, 8.028, 9.889], [3.992, 4.0, 9.888], [-0.003, 4.013, 9.97], [-4.013, 4.005, 9.97], [-4.014, 10.024, 11.382], [-3.984, 6.062, 11.395], [-0.035, 1.956, 11.394], [-0.003, 6.014, 11.482], [-6.028, 9.535, 12.909], [-6.01, 6.504, 12.91], [-1.901, 6.02, 13.018], [1.894, 6.007, 13.02], [-3.731, 8.074, 13.187], [3.723, 3.954, 13.187], [0.105, 3.788, 13.21], [-4.123, 4.228, 13.21], [-2.009, 4.009, 14.982], [-4.012, 10.022, 15.023], [0.118, 1.967, 15.052], [-4.134, 6.048, 15.052], [-0.005, 6.012, 14.976], [-1.986, 7.954, 15.08], [1.978, 4.072, 15.081], [-6.018, 8.019, 15.108], [-1.695, 2.053, 16.996], [0.041, 7.703, 16.993], [-7.757, 8.003, 17.026], [-2.026, 9.71, 17.035], [-4.281, 8.034, 17.026], [-0.049, 4.322, 16.993], [2.018, 2.316, 17.037], [-2.324, 5.965, 16.997], [-6.019, 8.018, 18.98], [-2.009, 4.008, 18.98], [0.036, 1.963, 18.98], [-4.013, 10.024, 18.98], [-1.932, 7.942, 18.981], [-0.004, 6.014, 18.98], [-4.055, 6.054, 18.982], [1.924, 4.085, 18.981], [-3.702, 8.037, 20.924], [-6.002, 9.756, 20.933], [-1.697, 5.968, 20.967], [-0.053, 3.694, 20.964], [1.686, 6.058, 20.968], [-6.035, 6.279, 20.934], [-3.965, 4.323, 20.965], [3.694, 3.991, 20.924]]}}], "notes_on_the_results": {"notes": ["in cell 1 the two interfaces together are rich in the semiconductor's anions, as the search could choose among a face's endings and add atoms; a real contact with fewer to draw on could have another barrier", "the chemical potentials given are in the middle of the range that the two crystals allow; the search could add or remove atoms at those, as if from a reservoir, and the interface energy includes what that gained; had the two crystals been their only source, with pure elements left over, the same cells would give about 1.4 J/m², or less if those elements reacted in turn", "at electron barriers under 0.23 eV the Fermi level is inside r²SCAN's own conduction band, whose electrons may hold the barrier up", "the calculated gap is 0.2 to 0.4 eV narrower than the measured one"]}, "run_times": ["structure search with the learned potential PET-MAD, 4 runs (124 to 196 atoms): 802 to 1,389 s each on 16 vCPUs (AMD EPYC).", "r²SCAN relaxation in our DFT code (124 atoms): 121 s on 16 vCPUs (AMD EPYC).", "r²SCAN single point in our DFT code (124 atoms): 823 s on 16 vCPUs (AMD EPYC)."]}